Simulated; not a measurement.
{"formula": "Rb4CdCl6", "space_group": "R-3c", "property": "phonon spectrum", "method": {"name": "harmonic phonons by finite displacements in r²SCAN+rVV10", "program": "The DFT code for the forces and phonopy 4.13 for the interpolation, with our own scripts for the force constants and sums", "known_error": "In our tests of r²SCAN on insulators without moments, the highest optical frequency at Γ, without any longitudinal shift, was typically 1.3% from the measured one (91 crystals) and the entropy at 298 K 1.2% (62), with nine in ten within about 6 and 4%, but one soft polar mode was 30% too low."}, "notes": ["The force constants are from frozen waves at 4 distinct wavevectors, on a superlattice that is at least 17 Å across.", "The LO–TO splitting is from Born charges and ε∞ found by perturbation theory with r²SCAN.", "The sums over the modes are given whether or not the crystal survives to each temperature, and leave out anharmonicity and thermal expansion.", "An instability between the calculated wavevectors could be missed, as could a weak one to a uniform strain.", "The Debye temperature is that of a Debye spectrum with the same mean frequency, and can lie far from the usual one, which rests on the sound waves.", "The dispersion's lines are in the reciprocal axes of the conventional cell, and run from Γ up to the wave that doubles the primitive cell. A point with * is interpolated, which is least sure for the lowest branches, and can make a real mode imaginary. At ζ = 0 the longitudinal modes have their shift for that direction.", "Wavevectors q are in the reciprocal axes of the conventional cell.", "The remaining notes are on the crystal's structure and ground state.", "The gap of a halide in r²SCAN+rVV10 is typically 25 to 35% too narrow, by our tests."], "values": {"has_imaginary_modes": false, "highest_frequency_cm-1": 221, "optical_frequencies_at_gamma_cm-1": [30, 30, 54, 58, 58, 60, 62, 62, 63, 63, 63, 64, 64, 64, 73, 76, 76, 76, 76, 78, 82, 82, 82, 94, 98, 98, 104, 108, 110, 111, 112, 112, 118, 122, 122, 122, 122, 125, 125, 140, 140, 141, 141, 148, 148, 148, 151, 151, 154, 154, 155, 164, 166, 166, 168, 181, 181, 188, 192, 192, 197, 218, 221], "frequencies_at_zone_boundary_cm-1": {"q = (1/2, 0, 1/2)": [30, 30, 31, 31, 50, 50, 53, 53, 56, 56, 60, 60, 62, 62, 63, 63, 68, 68, 72, 72, 74, 74, 80, 80, 90, 90, 90, 90, 101, 101, 108, 108, 110, 110, 116, 116, 120, 120, 125, 125, 128, 128, 136, 136, 142, 142, 148, 148, 151, 151, 154, 154, 158, 158, 166, 166, 168, 168, 188, 188, 194, 194, 203, 203, 220, 220], "q = (0, 1/2, 1)": [31, 36, 37, 45, 46, 49, 50, 50, 51, 58, 61, 62, 63, 64, 64, 66, 68, 70, 71, 72, 73, 74, 75, 78, 86, 90, 91, 96, 98, 99, 99, 109, 111, 113, 114, 116, 116, 122, 123, 126, 128, 131, 133, 133, 140, 141, 143, 147, 149, 150, 150, 153, 157, 160, 167, 168, 171, 179, 183, 185, 190, 200, 204, 208, 220, 220], "q = (0, 0, 3/2)": [41, 41, 41, 41, 51, 51, 51, 51, 52, 52, 54, 54, 63, 63, 63, 63, 68, 68, 70, 70, 70, 70, 85, 85, 90, 90, 90, 90, 103, 103, 108, 108, 113, 113, 113, 113, 118, 118, 127, 127, 127, 127, 131, 131, 131, 131, 146, 146, 146, 146, 158, 158, 162, 162, 162, 162, 168, 168, 198, 198, 198, 198, 202, 202, 220, 220]}, "dispersion_cm-1": {"(ζ, 0, 0)": {"ζ = 0": [0, 0, 0, 30, 30, 54, 58, 59, 60, 61, 61, 63, 63, 63, 64, 64, 64, 73, 76, 76, 76, 77, 78, 82, 82, 82, 94, 98, 100, 104, 108, 110, 111, 112, 112, 118, 122, 122, 122, 124, 125, 136, 140, 140, 141, 141, 148, 148, 150, 151, 154, 154, 155, 164, 166, 166, 168, 168, 181, 185, 188, 192, 197, 212, 218, 221], "ζ = 3/4*": [35, 36, 39, 41, 45, 48, 48, 53, 57, 57, 58, 59, 63, 65, 66, 66, 67, 68, 68, 70, 73, 73, 78, 83, 87, 90, 91, 94, 98, 103, 103, 110, 111, 113, 115, 115, 118, 120, 123, 125, 128, 131, 132, 134, 137, 139, 143, 144, 149, 149, 150, 157, 157, 164, 165, 165, 166, 178, 185, 191, 195, 199, 203, 205, 220, 220], "ζ = 3/2": [31, 36, 37, 45, 46, 49, 50, 50, 51, 58, 61, 62, 63, 64, 64, 66, 68, 70, 71, 72, 73, 74, 75, 78, 86, 90, 91, 96, 98, 99, 99, 109, 111, 113, 114, 116, 116, 122, 123, 126, 128, 131, 133, 133, 140, 141, 143, 147, 149, 150, 150, 153, 157, 160, 167, 168, 171, 179, 183, 185, 190, 200, 204, 208, 220, 220]}, "(ζ, ζ, 0)": {"ζ = 0": [0, 0, 0, 30, 30, 54, 58, 59, 60, 61, 61, 63, 63, 63, 64, 64, 64, 73, 76, 76, 76, 77, 78, 82, 82, 82, 94, 98, 100, 104, 108, 110, 111, 112, 112, 118, 122, 122, 122, 124, 125, 136, 140, 140, 141, 141, 148, 148, 150, 151, 154, 154, 155, 164, 166, 166, 168, 168, 181, 185, 188, 192, 197, 212, 218, 221], "ζ = 1/3*": [28, 32, 33, 43, 44, 46, 50, 55, 56, 57, 61, 61, 62, 64, 64, 66, 68, 68, 71, 72, 73, 74, 77, 79, 89, 90, 91, 93, 99, 102, 104, 109, 112, 112, 112, 115, 119, 122, 123, 125, 127, 133, 133, 138, 139, 140, 146, 147, 149, 150, 152, 155, 157, 160, 163, 167, 172, 174, 186, 187, 189, 198, 201, 209, 219, 220], "ζ = 1/2": [31, 36, 37, 45, 46, 49, 50, 50, 51, 58, 61, 62, 63, 64, 64, 66, 68, 70, 71, 72, 73, 74, 75, 78, 86, 90, 91, 96, 98, 99, 99, 109, 111, 113, 114, 116, 116, 122, 123, 126, 128, 131, 133, 133, 140, 141, 143, 147, 149, 150, 150, 153, 157, 160, 167, 168, 171, 179, 183, 185, 190, 200, 204, 208, 220, 220]}, "(0, 0, ζ)": {"ζ = 0": [0, 0, 0, 30, 30, 54, 58, 58, 60, 61, 61, 63, 63, 63, 64, 64, 64, 73, 76, 76, 76, 76, 78, 82, 82, 84, 94, 98, 98, 104, 108, 110, 111, 112, 112, 118, 122, 122, 122, 122, 125, 125, 140, 140, 141, 141, 148, 148, 151, 151, 154, 154, 155, 164, 166, 166, 168, 181, 181, 183, 192, 192, 197, 211, 218, 221], "ζ = 3/4*": [29, 29, 40, 40, 49, 49, 50, 50, 54, 57, 57, 61, 64, 64, 66, 66, 66, 70, 71, 71, 74, 74, 81, 81, 82, 85, 95, 95, 99, 100, 103, 110, 114, 115, 115, 115, 115, 119, 123, 123, 128, 128, 136, 136, 137, 137, 144, 144, 149, 149, 149, 155, 155, 166, 166, 168, 168, 178, 187, 187, 198, 198, 199, 207, 219, 220], "ζ = 3/2": [41, 41, 41, 41, 51, 51, 51, 51, 52, 52, 54, 54, 63, 63, 63, 63, 68, 68, 70, 70, 70, 70, 85, 85, 90, 90, 90, 90, 103, 103, 108, 108, 113, 113, 113, 113, 118, 118, 127, 127, 127, 127, 131, 131, 131, 131, 146, 146, 146, 146, 158, 158, 162, 162, 162, 162, 168, 168, 198, 198, 198, 198, 202, 202, 220, 220]}}, "density_of_states": {"bin_width_cm-1": 20, "percent_of_modes": [0, 5, 11, 18, 9, 13, 11, 13, 7, 6, 5, 1]}, "mean_frequency_cm-1": 113, "mean_frequency_by_element_cm-1": {"Rb": 75, "Cd": 102, "Cl": 139}, "debye_temperature_of_the_mean_frequency_K": 216, "widest_gap_cm-1": 0, "zero_point_energy_meV_per_atom": 20.9, "vibrational_free_energy_meV_per_atom": {"50 K": 20, "100 K": 13, "200 K": -15, "298 K": -55, "600 K": -221, "1000 K": -501}, "vibrational_entropy_J_per_K_mol_atoms": {"50 K": 7.6, "100 K": 18.8, "200 K": 34.0, "298 K": 43.5, "600 K": 60.7, "1000 K": 73.4}, "isochoric_heat_capacity_J_per_K_mol_atoms": {"50 K": 12.1, "100 K": 19.7, "200 K": 23.4, "298 K": 24.2, "600 K": 24.8, "1000 K": 24.9}, "isochoric_specific_heat_at_298_K_J_per_g_K": 0.4, "mean_on_site_force_constant_N_per_m": {"Rb": 34, "Cd": 87, "Cl": 45}, "rms_displacement_along_one_axis_at_298_K_Å": {"Rb": 0.16, "Cd": 0.126, "Cl": 0.148}, "rms_displacement_along_one_axis_at_0_K_Å": {"Rb": 0.056, "Cd": 0.045, "Cl": 0.064}, "rms_displacement_by_axis_at_298_K_Å": {"Rb": {"c": 0.151, "perpendicular to c": 0.164}, "Cd": {"c": 0.121, "perpendicular to c": 0.129}, "Cl": {"c": 0.144, "perpendicular to c": 0.149}}}, "structure": {"cell": {"a": 12.319, "c": 15.5}, "sites": [["Rb", "6a", 0, 0, 0.25], ["Rb", "18e", 0.374, 0, 0.25], ["Cd", "6b", 0, 0, 0], ["Cl", "36f", 0.0281, 0.1884, 0.401]], "relaxed_in": "r²SCAN+rVV10", "starting_structure": "a measured one from the Crystallography Open Database"}, "ground_state": {"method": "r²SCAN+rVV10", "program": "dft", "energy_above_hull_meV_per_atom": 0, "magnetic_order": "none"}, "notes_on_the_results": {"notes": ["The optical frequencies at Γ are without the shift of the longitudinal modes, which takes none above the highest.", "The zone's boundary is listed only where a wave doubles the cell. The softest mode there has 64% of its kinetic energy on Rb, 26% on Cl and 11% on Cd. Rb moves furthest.", "The spectrum has no gap wider than 6 cm⁻¹."]}, "run_times": {"this_property": ["r²SCAN+rVV10 single point (22 atoms, 16 k-points): 22 s on 4 vCPUs (AMD EPYC).", "r²SCAN+rVV10 single point, 56 runs: from 9 s (22 atoms, 16 k-points) to 28 s (44 atoms, 2×2×2 k-mesh) on 16 vCPUs (AMD EPYC), summing to 17 min.", "r²SCAN DFPT permittivity and Born charges with their ground state (22 atoms, 3×3×3 k-mesh, further k-points of its own for the field's response): 20 s on 16 vCPUs (AMD EPYC).", "phonopy, phonon spectrum and thermal properties from given force constants (22 atoms): 6 s on 4 vCPUs (Intel Xeon).", "phonopy, phonon density of states from given force constants (22 atoms): 2 s on 4 vCPUs (Intel Xeon).", "phonopy, phonon dispersion from given force constants (22 atoms): 2 s on 4 vCPUs (Intel Xeon).", "Together these used 4.6 vCPU-hours."]}}